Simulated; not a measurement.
{"formula": "HfPt6In", "space_group": "P4/mmm", "property": "electric field gradients and quadrupole couplings", "method": {"name": "r²SCAN", "program": "dft", "known_error": "In our tests on 74 crystals, 83 quadrupole couplings of various elements lay typically 10% from the measured ones, and within 25% four times in five, though small ones can be far off."}, "notes": ["The gradients are for atoms at rest. Vzz is the tensor's principal value of largest size. A coupling is the size of eQVzz/h, for the isotope's tabulated quadrupole moment Q (Stone, IAEA, INDC(NDS)-0833, 2021). A site's number counts its element's sites in the structure's order.", "Spin–orbit coupling is left out, which can move the gradients at and beside Hf, Pt and In. In our tests it moved some heavy elements' by next to nothing, and Bi's in Bi₂Se₃ by over half."], "caution": "Some of these results are doubtful; see the notes after them.", "structure": {"cell": {"a": 4.011, "c": 8.017}, "sites": [["Hf", "1a", 0, 0, 0], ["Pt", "1c", 0.5, 0.5, 0], ["Pt", "1d", 0.5, 0.5, 0.5], ["Pt", "4i", 0, 0.5, 0.2446], ["In", "1b", 0, 0, 0.5]], "relaxed_in": "r²SCAN", "starting_structure": "a calculated one from the Alexandria database"}, "values": {"sites": {"Hf": {"Vzz_1e21_V_per_m2": -1.66, "asymmetry": 0.0, "isotope": "177Hf", "quadrupole_coupling_size_MHz": 135, "highest_NQR_line_MHz": 28.9}, "Pt1": {"Vzz_1e21_V_per_m2": null}, "Pt2": {"Vzz_1e21_V_per_m2": null}, "Pt3": {"Vzz_1e21_V_per_m2": null}, "In": {"Vzz_1e21_V_per_m2": 1.83, "asymmetry": 0.0, "Vzz_axis": "along c", "isotope": "115In", "quadrupole_coupling_size_MHz": 34.2, "highest_NQR_line_MHz": 5.69}}}, "ground_state": {"method": "r²SCAN", "program": "dft", "energy_above_hull_meV_per_atom": 0, "magnetic_order": "none"}, "notes_on_the_results": {"notes": ["In 10²¹ V/m², Vzz comes out as −9.08 (asymmetry 0.00) at Pt1, −8.45 (asymmetry 0.00) at Pt2 and −10.0 (asymmetry 0.04) at Pt3. That isn't given as a value, since it's what is left of large parts that cancel, on which our codes have disagreed.", "By Löwdin's projections, In's p orbital along the axis of Vzz holds 0.75 electrons, and the two across it 0.73 each on average. These counts move charge from anions to cations, so they compare only between sites with like neighbours, and to about 0.03 electron. So small an imbalance says little about the gradient.", "At Hf, a coarser mesh of k-points may change the gradient by up to a quarter, or by 0.04 × 10²¹ V/m² where it is small."]}, "run_times": {"this_property": ["r²SCAN single point with electric field gradients (8 atoms, 3,072 k-points): 22 s on 16 vCPUs (AMD EPYC).", "r²SCAN single point with electric field gradients (8 atoms, 1,440 k-points): 21 s on 4 vCPUs (AMD EPYC).", "r²SCAN single point (8 atoms, 648 k-points): 36 s on 4 vCPUs (Intel Xeon).", "Together these used 9.7 vCPU-minutes."]}}